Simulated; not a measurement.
{"formula": "PbAlO(BO3)", "space_group": "Pnma", "property": "the elastic constants, and the bulk, shear and Young's moduli", "method": {"name": "small strains, starting from the crystal as relaxed in optB88-vdW", "program": "VASP 6.6.1", "run_in": "optB88-vdW", "as_run": ["VASP strained the relaxed crystal, in optB88-vdW."], "by_quantity": ["bulk modulus: optB88-vdW, Hill's mean"], "in_general": "The cell is strained slightly along each independent direction, its atoms are relaxed, and the elastic constants are read from the stresses, in the ground state's own method and magnetic order. The moduli are Hill's means for a dense polycrystal at 0 K. They say how a perfect crystal gives at first, and nothing of when it yields or breaks. Our DFT code, VASP or ABINIT gives the forces and stresses, and our own scripts fit the constants to them. Outside our DFT code they also relax the atoms, and they correct VASP's stress for its cutoff."}, "notes": ["VASP strained the relaxed crystal, in optB88-vdW."], "caution": "Some of these results are doubtful; see the notes after them.", "structure": {"cell": {"a": 6.848, "b": 5.788, "c": 8.237}, "sites": [["Pb", "4c", 0.0479, 0.25, 0.3598], ["Al", "4a", 0, 0, 0], ["B", "4c", 0.2716, 0.25, 0.7568], ["O", "4c", 0.1708, 0.25, 0.9029], ["O", "4c", 0.3967, 0.25, 0.3931], ["O", "8d", 0.1757, 0.5433, 0.1834]], "relaxed_in": "optB88-vdW", "starting_structure": "a measured one from the Crystallography Open Database"}, "values": {"bulk_modulus_in_GPa": 85, "shear_modulus_in_GPa": 50, "Young's_modulus_in_GPa": 125}, "notes_on_the_results": {"notes": ["Elastic constants in GPa (atoms relaxed under strains of about 1%, x along a and y in the plane of a and b): C₁₁ = 86.7, C₁₂ = 36.0, C₁₃ = 88.0, C₂₂ = 229, C₂₃ = 68.8, C₃₃ = 155, C₄₄ = 88.2, C₅₅ = 71.9, C₆₆ = 54.6.", "A polycrystal, by Hill's mean: bulk modulus 85.2 GPa, shear modulus 49.7 GPa, Young's modulus 125 GPa, Poisson's ratio 0.26. The crystal is so anisotropic that the mean is only a rough guide, since Reuss's and Voigt's bounds put the shear modulus between 37.9 and 61.5 GPa."]}, "run_times": {"this_calculation": ["The learned potential PET-OMat, finite-difference Hessian to precondition DFT's relaxation, 7 runs (28 atoms): 10 to 12 s each on 4 vCPUs (Intel Xeon), summing to 73 s.", "VASP, optB88-vdW relaxation in a fixed cell for the elastic constants, 7 runs (28 atoms, 72 k-points): from 5.7 min (3 steps) to 19 min (4 steps) on 32 vCPUs, summing to 75 min.", "Together these used 40 vCPU-hours."]}}